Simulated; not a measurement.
{"formula": "La6Ni6P17", "space_group": "I-43m", "property": "phonon spectrum", "method": {"name": "harmonic phonons by finite displacements in r²SCAN", "program": "The DFT code for the forces and phonopy 4.13 for the interpolation, with our own scripts for the force constants and sums", "known_error": "In our tests on crystals that r²SCAN makes metals without moments, the entropy at 298 K was typically 2% from the measured one and at worst 13% too low (13 crystals), the highest optical frequency at Γ, without any longitudinal shift, typically 4% and at worst 14% (14), and the zone's boundary wasn't tested."}, "notes": ["The force constants are from frozen waves at 3 distinct wavevectors, on a superlattice that is at least 17 Å across.", "The electrons are smeared by 0.15 eV, which weakens any anomaly that comes from the Fermi surface.", "The sums over the modes are given whether or not the crystal survives to each temperature, and leave out anharmonicity, thermal expansion and the electrons' part.", "The k-points can move a metal's low modes far: in our tests a denser mesh raised one by half in one metal, and made a large imaginary one real in another.", "An instability that the Fermi surface causes between the calculated wavevectors could be missed, as could a weak one to a uniform strain.", "The Debye temperature is that of a Debye spectrum with the same mean frequency, and can lie far from the usual one, which rests on the sound waves.", "The dispersion's lines are in the reciprocal axes of the conventional cell, and run from Γ up to the wave that doubles the primitive cell. A point with * is interpolated, which is least sure for the lowest branches, and can make a real mode imaginary."], "values": {"has_imaginary_modes": false, "highest_frequency_cm-1": 434, "optical_frequencies_at_gamma_cm-1": [91, 91, 91, 93, 93, 93, 103, 103, 103, 104, 104, 104, 104, 104, 113, 116, 116, 116, 139, 139, 139, 140, 140, 140, 146, 149, 149, 165, 165, 165, 172, 172, 172, 173, 196, 196, 196, 207, 207, 234, 234, 234, 239, 239, 239, 262, 262, 262, 270, 270, 286, 286, 286, 297, 302, 302, 302, 328, 328, 328, 342, 373, 373, 373, 375, 375, 375, 384, 384, 387, 387, 387, 404, 414, 414, 414, 419, 419, 419, 424, 424, 424, 425, 425], "frequencies_at_zone_boundary_cm-1": {"N": [62, 68, 70, 77, 87, 91, 93, 94, 96, 96, 96, 99, 104, 105, 108, 110, 110, 113, 117, 123, 125, 129, 130, 133, 133, 139, 148, 148, 148, 149, 157, 158, 162, 165, 168, 176, 186, 196, 197, 204, 220, 223, 227, 228, 229, 232, 233, 236, 258, 261, 262, 269, 276, 278, 291, 292, 298, 298, 299, 302, 326, 333, 334, 350, 356, 363, 372, 374, 378, 378, 382, 385, 386, 389, 392, 408, 408, 412, 415, 416, 418, 419, 421, 424, 425, 427, 429], "H": [71, 71, 71, 81, 81, 81, 83, 83, 83, 87, 87, 87, 107, 107, 114, 114, 114, 123, 123, 123, 123, 123, 123, 128, 128, 129, 133, 133, 133, 165, 165, 165, 167, 181, 181, 181, 189, 189, 189, 207, 220, 220, 228, 228, 228, 236, 236, 236, 260, 260, 261, 261, 261, 289, 289, 289, 298, 316, 316, 316, 329, 329, 329, 354, 354, 354, 369, 369, 369, 388, 388, 388, 390, 390, 390, 409, 409, 409, 416, 416, 418, 418, 418, 426, 426, 426, 434]}, "dispersion_cm-1": {"(ζ, 0, 0)": {"ζ = 0": [0, 0, 0, 91, 91, 91, 93, 93, 93, 103, 103, 103, 104, 104, 104, 104, 104, 113, 116, 116, 116, 139, 139, 139, 140, 140, 140, 146, 149, 149, 165, 165, 165, 172, 172, 172, 173, 196, 196, 196, 207, 207, 234, 234, 234, 239, 239, 239, 261, 261, 261, 270, 270, 286, 286, 286, 297, 302, 302, 302, 328, 328, 328, 342, 373, 373, 373, 375, 375, 375, 384, 384, 387, 387, 387, 404, 414, 414, 414, 419, 419, 419, 424, 424, 424, 425, 425], "ζ = 1/2*": [48, 48, 80, 83, 83, 88, 92, 92, 94, 94, 97, 97, 99, 105, 105, 112, 112, 120, 120, 122, 124, 133, 133, 133, 138, 140, 140, 141, 146, 148, 160, 160, 160, 163, 173, 173, 181, 195, 195, 203, 216, 221, 229, 232, 232, 232, 237, 237, 261, 261, 261, 267, 274, 287, 288, 292, 292, 300, 300, 312, 328, 332, 332, 346, 362, 364, 370, 370, 378, 382, 382, 386, 389, 389, 390, 405, 411, 411, 415, 418, 418, 418, 421, 425, 425, 425, 430], "ζ = 1": [71, 71, 71, 81, 81, 81, 83, 83, 83, 87, 87, 87, 107, 107, 114, 114, 114, 123, 123, 123, 123, 123, 123, 128, 128, 129, 133, 133, 133, 165, 165, 165, 167, 181, 181, 181, 189, 189, 189, 207, 220, 220, 228, 228, 228, 236, 236, 236, 260, 260, 261, 261, 261, 289, 289, 289, 298, 316, 316, 316, 329, 329, 329, 354, 354, 354, 369, 369, 369, 388, 388, 388, 390, 390, 390, 409, 409, 409, 416, 416, 418, 418, 418, 426, 426, 426, 434]}, "(ζ, ζ, 0)": {"ζ = 0": [0, 0, 0, 91, 91, 91, 93, 93, 93, 103, 103, 103, 104, 104, 104, 104, 104, 113, 116, 116, 116, 139, 139, 139, 140, 140, 140, 146, 149, 149, 165, 165, 165, 172, 172, 172, 173, 196, 196, 196, 207, 207, 234, 234, 234, 239, 239, 239, 261, 261, 261, 270, 270, 286, 286, 286, 297, 302, 302, 302, 328, 328, 328, 342, 373, 373, 373, 375, 375, 375, 384, 384, 387, 387, 387, 404, 414, 414, 414, 419, 419, 419, 424, 424, 424, 425, 425], "ζ = 1/4*": [37, 41, 62, 84, 87, 91, 93, 94, 95, 97, 100, 100, 102, 103, 105, 108, 111, 116, 119, 119, 123, 132, 137, 139, 140, 140, 141, 148, 148, 153, 156, 161, 164, 167, 167, 169, 180, 196, 197, 200, 213, 214, 230, 232, 233, 236, 237, 237, 259, 261, 262, 271, 275, 283, 289, 290, 292, 297, 301, 306, 327, 331, 332, 344, 366, 367, 372, 374, 377, 378, 383, 384, 387, 388, 390, 405, 412, 413, 415, 417, 418, 419, 422, 424, 425, 426, 427], "ζ = 1/2": [62, 68, 70, 77, 87, 91, 93, 94, 96, 96, 96, 99, 104, 105, 108, 110, 110, 113, 117, 123, 125, 129, 130, 133, 133, 139, 148, 148, 148, 149, 157, 158, 162, 165, 168, 176, 186, 196, 197, 204, 220, 223, 227, 228, 229, 232, 233, 236, 258, 261, 262, 269, 276, 278, 291, 292, 298, 298, 299, 302, 326, 333, 334, 350, 356, 363, 372, 374, 378, 378, 382, 385, 386, 389, 392, 408, 408, 412, 415, 416, 418, 419, 421, 424, 425, 427, 429]}, "(ζ, ζ, ζ)": {"ζ = 0": [0, 0, 0, 91, 91, 91, 93, 93, 93, 103, 103, 103, 104, 104, 104, 104, 104, 113, 116, 116, 116, 139, 139, 139, 140, 140, 140, 146, 149, 149, 165, 165, 165, 172, 172, 172, 173, 196, 196, 196, 207, 207, 234, 234, 234, 239, 239, 239, 261, 261, 261, 270, 270, 286, 286, 286, 297, 302, 302, 302, 328, 328, 328, 342, 373, 373, 373, 375, 375, 375, 384, 384, 387, 387, 387, 404, 414, 414, 414, 419, 419, 419, 424, 424, 424, 425, 425], "ζ = 1/2*": [76, 76, 76, 80, 80, 80, 89, 89, 96, 96, 96, 108, 108, 108, 110, 110, 111, 111, 111, 117, 117, 117, 127, 134, 134, 134, 144, 144, 144, 153, 171, 171, 171, 171, 178, 178, 196, 196, 196, 207, 218, 218, 218, 231, 231, 231, 234, 234, 259, 259, 259, 271, 271, 271, 292, 292, 292, 300, 300, 300, 329, 329, 338, 356, 356, 356, 374, 374, 374, 380, 383, 383, 383, 390, 390, 409, 409, 409, 411, 420, 420, 420, 420, 420, 428, 428, 428], "ζ = 1": [71, 71, 71, 81, 81, 81, 83, 83, 83, 87, 87, 87, 107, 107, 114, 114, 114, 123, 123, 123, 123, 123, 123, 128, 128, 129, 133, 133, 133, 165, 165, 165, 167, 181, 181, 181, 189, 189, 189, 207, 220, 220, 228, 228, 228, 236, 236, 236, 260, 260, 261, 261, 261, 289, 289, 289, 298, 316, 316, 316, 329, 329, 329, 354, 354, 354, 369, 369, 369, 388, 388, 388, 390, 390, 390, 409, 409, 409, 416, 416, 418, 418, 418, 426, 426, 426, 434]}}, "density_of_states": {"bin_width_cm-1": 25, "percent_of_modes": [0, 1, 2, 11, 11, 9, 7, 4, 3, 7, 6, 6, 2, 4, 5, 8, 10, 3]}, "mean_frequency_cm-1": 239, "mean_frequency_by_element_cm-1": {"La": 104, "Ni": 208, "P": 298}, "debye_temperature_of_the_mean_frequency_K": 458, "widest_gap_cm-1": 19, "branch_groups": [{"branches": 48, "range_cm-1": [0, 239], "kinetic_energy_percent": {"P": 37, "La": 37, "Ni": 26}}, {"branches": 12, "range_cm-1": [258, 316], "kinetic_energy_percent": {"P": 86, "Ni": 12}}, {"branches": 15, "range_cm-1": [326, 392], "kinetic_energy_percent": {"P": 73, "Ni": 27}}, {"branches": 12, "range_cm-1": [404, 434], "kinetic_energy_percent": {"P": 98}}], "zero_point_energy_meV_per_atom": 44.4, "vibrational_free_energy_meV_per_atom": {"50 K": 44, "100 K": 42, "200 K": 28, "298 K": 5, "600 K": -106, "1000 K": -312}, "vibrational_entropy_J_per_K_mol_atoms": {"50 K": 2.1, "100 K": 7.6, "200 K": 18.4, "298 K": 26.7, "600 K": 42.9, "1000 K": 55.4}, "isochoric_heat_capacity_J_per_K_mol_atoms": {"50 K": 4.8, "100 K": 11.7, "200 K": 19.1, "298 K": 21.9, "600 K": 24.1, "1000 K": 24.6}, "isochoric_specific_heat_at_298_K_J_per_g_K": 0.371, "mean_on_site_force_constant_N_per_m": {"La": 97, "Ni": 184, "P": 180}, "rms_displacement_along_one_axis_at_298_K_Å": {"La": 0.079, "Ni": 0.076, "P": 0.074}, "rms_displacement_along_one_axis_at_0_K_Å": {"La": 0.036, "Ni": 0.042, "P": 0.047}}, "measured": ["Measured: Debye temperature 380 K (polycrystal, calorimetric, adiabatic calorimetry)."], "structure": {"cell": {"a": 10.195}, "sites": [["La", "12e", 0.2896, 0, 0], ["Ni", "12d", 0.25, 0.5, 0], ["P", "2a", 0, 0, 0], ["P", "8c", 0.2151, 0.2151, 0.2151], ["P", "24g", 0.1992, 0.1992, 0.4327]], "relaxed_in": "r²SCAN", "starting_structure": "a calculated one from the Materials Project"}, "ground_state": {"method": "r²SCAN", "program": "dft", "energy_above_hull_meV_per_atom": 0, "magnetic_order": "none"}, "notes_on_the_results": {"notes": ["The zone's boundary is listed only where a wave doubles the cell. The softest mode there has 79% of its kinetic energy on La and 16% on P, and moves the atoms mostly across the wavevector. La moves furthest."]}, "run_times": {"this_property": ["r²SCAN single point, 41 runs: from 31 s (29 atoms, 6×6×6 k-mesh) to 11 min (58 atoms, 108 k-points) on 16 vCPUs, summing to 3.2 h.", "phonopy, phonon spectrum and thermal properties from given force constants (29 atoms): 2 s on 4 vCPUs (Intel Xeon).", "phonopy, phonon density of states from given force constants (29 atoms): 1 s on 4 vCPUs (Intel Xeon).", "phonopy, phonon dispersion from given force constants (29 atoms): 1 s on 4 vCPUs (Intel Xeon).", "Together these used 51 vCPU-hours."]}}